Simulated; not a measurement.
{"formula": "MnGeO", "space_group": "P1", "property": "electric field gradients and quadrupole couplings", "method": {"name": "r²SCAN", "program": "dft", "known_error": "In our tests on 74 crystals, none a known magnet or with a U, 83 quadrupole couplings lay typically 10% from the measured ones, but small ones can be far off, and in four salts with nearly degenerate d orbitals Fe's Mössbauer splittings were mostly 1.6 to 3 times too large."}, "notes": ["The gradients are for atoms at rest. Vzz is the tensor's principal value of largest size. A coupling is the size of eQVzz/h, for the isotope's tabulated quadrupole moment Q (Stone, IAEA, INDC(NDS)-0833, 2021). A site's number counts its element's sites in the structure's order.", "The gradients are those of the magnetic state, whose order, uneven filling of the orbitals or slight distortion can give a site a gradient or an asymmetry that the structure's symmetry forbids. Where it makes a site's atoms differ, the largest is given. An NQR line leaves out the hyperfine field of that order, which would split it.", "The remaining notes are on the crystal's structure and ground state.", "Without a U, r²SCAN can turn an insulating oxide or halide with moments into a metal.", "r²SCAN can give a metal moments that are too large, or that the real one lacks, and can choose the wrong order.", "r²SCAN's large moments on Mn made several metals' volumes over 5% too large in our tests."], "caution": "The crystal's structure or ground state is in some doubt; see the notes after the results.", "structure": {"cell": {"a": 2.909, "b": 5.339, "c": 6.377, "alpha": 111.16, "beta": 91.13, "gamma": 104.53}, "sites": [["Mn", "1a", 0, 0, 0], ["Mn", "1a", 0.2824, 0.5795, 0.2205], ["Ge", "1a", 0.2257, 0.4785, 0.6322], ["Ge", "1a", 0.9628, 0.9368, 0.5538], ["O", "1a", 0.3478, 0.6971, 0.9466], ["O", "1a", 0.6434, 0.2934, 0.1195]], "relaxed_in": "r²SCAN", "starting_structure": "a calculated one from the Alexandria database"}, "values": {"sites": {"Mn1": {"Vzz_1e21_V_per_m2": 7.55, "asymmetry": 0.16, "Vzz_axis": "along c", "isotope": "55Mn", "quadrupole_coupling_size_MHz": 60.3, "highest_NQR_line_MHz": 18.0}, "Mn2": {"Vzz_1e21_V_per_m2": 1.33, "asymmetry": 0.25, "Vzz_axis": "at 56° to its shortest bond (to O)", "isotope": "55Mn", "quadrupole_coupling_size_MHz": 10.6, "highest_NQR_line_MHz": 3.15}, "Ge1": {"Vzz_1e21_V_per_m2": 1.43, "asymmetry": 0.17, "isotope": "73Ge", "quadrupole_coupling_size_MHz": 6.76, "highest_NQR_line_MHz": 1.12}, "Ge2": {"Vzz_1e21_V_per_m2": -16.8, "asymmetry": 0.09, "isotope": "73Ge", "quadrupole_coupling_size_MHz": 79.5, "highest_NQR_line_MHz": 13.2}, "O1": {"Vzz_1e21_V_per_m2": 6.39, "asymmetry": 0.33, "isotope": "17O", "quadrupole_coupling_size_MHz": 3.95, "highest_NQR_line_MHz": 1.16}, "O2": {"Vzz_1e21_V_per_m2": -6.72, "asymmetry": 0.25, "isotope": "17O", "quadrupole_coupling_size_MHz": 4.16, "highest_NQR_line_MHz": 1.23}}}, "ground_state": {"method": "r²SCAN", "program": "dft", "energy_above_hull_meV_per_atom": 285, "magnetic_order": "antiferromagnetic"}, "notes_on_the_results": {"notes": ["By Löwdin's projections, Mn1's d orbitals hold 5.29 electrons, and dxy + dx²−y² − (dxz + dyz)/2 − dz² is −0.08, with z along the axis of Vzz; Mn2's d orbitals hold 5.35 electrons, and dxy + dx²−y² − (dxz + dyz)/2 − dz² is +0.03, with z along the axis of Vzz. These counts move charge from anions to cations, so they compare only between sites with like neighbours, and to about 0.03 electron. A positive imbalance makes Vzz more positive, but uneven p orbitals, which aren't counted, often outweigh it.", "At Ge1, Ge2, O1 and O2, a coarser mesh of k-points may change the gradient by up to a quarter, or by 0.04 × 10²¹ V/m² where it is small.", "The remaining notes are on the crystal's structure and ground state.", "The crystal's relaxation began in space group Cm with 6 atoms in the primitive cell, and didn't keep that symmetry."]}, "run_times": {"this_property": ["r²SCAN single point with electric field gradients, 2 runs (12 atoms, spin-polarised): 1.8 min (504 k-points) and 3.1 min (1,152 k-points) on 16 vCPUs (AMD EPYC).", "r²SCAN single point (12 atoms, 480 k-points, spin-polarised): 2.0 min on 16 vCPUs (AMD EPYC).", "Together these used 1.8 vCPU-hours."]}}